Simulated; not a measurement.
{"formula": "BaSrYWO6", "space_group": "P-1", "property": "effective masses", "method": {"name": "r²SCAN+U without spin–orbit coupling or phonons, as the bare bands' conductivity masses, averaged over each edge's carriers at 300 K", "program": "The DFT code and BoltzTraP2 26.3.1"}, "notes": ["A carrier's mass is the harmonic mean over directions.", "The distance to the next band is the least at one k-point, among the states within 0.1 eV of the edge.", "Spin–orbit coupling on its heavy atoms can change the masses markedly.", "The moments are held in their order, which a real crystal may have lost at 300 K. Another order, even of nearly the same energy, can halve or double a heavy mass.", "These masses can depend strongly on the U, and with the same U two codes differed by a quarter in one of our tests. Real carriers in such a crystal may hop as small polarons, which are left out.", "The remaining notes are on the crystal's structure and ground state.", "The gap in r²SCAN+U may be too narrow, but a U on Mo or W can also open a gap in a crystal that is really a metal.", "The magnetic orders were compared without spin–orbit coupling, which is strong on W, and can change which is lowest.", "r²SCAN+U can choose the wrong magnetic order, or give one to a crystal that really has none.", "A U can give moments to a compound with one d electron that really has none, as it does the metal SrVO₃, and VO₂, whose ions really pair."], "caution": "Some of these results are doubtful; see the notes after them.", "structure": {"cell": {"a": 5.879, "b": 5.874, "c": 8.397, "alpha": 90.49, "beta": 90.01, "gamma": 90.19}, "sites": [["Ba", "2i", 0.0113, 0.4962, 0.2524], ["Sr", "2i", 0.4807, 1.005, 0.7522], ["Y", "1a", 0, 0, 0], ["Y", "1h", 0.5, 0.5, 0.5], ["W", "1b", 0, 0, 0.5], ["W", "1e", 0.5, 0.5, 0], ["O", "2i", 0.0382, 0.0356, 0.7375], ["O", "2i", 0.2131, 0.7366, 0.512], ["O", "2i", 0.2421, 0.7002, 0.9894], ["O", "2i", 0.2591, 0.1975, 0.4641], ["O", "2i", 0.2985, 0.2266, 0.0363], ["O", "2i", 0.5201, 0.5554, 0.2374]], "relaxed_in": "r²SCAN+U (U = 3 eV on W)", "starting_structure": "a calculated one from the Materials Project"}, "values": {"electron_mass_mₑ": 1.0, "electron_masses_by_direction_mₑ": {"at 8° from [1−10]": 0.65, "at 8° from [110]": 0.74, "normal to the ab plane": 24}, "electron_density_of_states_mass_mₑ": 1.8, "effective_density_of_conduction_states_at_300_K_per_cm3": 6.2e+19, "distance_to_the_next_conduction_band_of_its_spin_eV": 0.0, "hole_mass_mₑ": 9.0, "hole_masses_by_direction_mₑ": {"at 14° from c": 6.1, "at 16° from [110]": 10, "at 21° from [1−10]": 14}, "hole_density_of_states_mass_mₑ": 12, "effective_density_of_valence_states_at_300_K_per_cm3": 1.1e+21, "distance_to_the_next_valence_band_of_its_spin_eV": 0.0}, "ground_state": {"method": "r²SCAN+U", "program": "dft", "energy_above_hull_meV_per_atom": 28, "magnetic_order": "antiferromagnetic"}, "notes_on_the_results": {"notes": ["The magnetic cell is twice as large as the crystal's primitive cell. That folds the bands, so the next band can be the same one, brought from another wavevector.", "The remaining notes are on the crystal's structure and ground state.", "The lowest calculated mixture of competing phases rests on the fitted energy of W, with which that metal's compounds are usually off by 0.1 eV for each of its atoms, and seldom by over 0.3. Alloys and other metal-rich compounds of W are left out in r²SCAN+U, and one of them might lower the mixture."], "on_the_method": {"known_error": "We have no test on magnets or on bands as narrow as its holes', whose masses depend strongly on the functional and the U, and whose real carriers often hop as small polarons."}}, "run_times": {"this_property": ["r²SCAN+U single point with band energies, 6 runs (40 atoms, 80 k-points, spin-polarised): from 58 s (bands at 1 k-point) to 3.8 min (bands at 280 k-points) on 16 vCPUs (AMD EPYC), summing to 17 min.", "BoltzTraP2, band interpolation and Boltzmann transport (40 atoms, 12 bands, 556 irreducible k-points): 6 s on 4 vCPUs (AMD EPYC).", "Together these used 4.5 vCPU-hours."]}}